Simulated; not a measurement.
{"formula": "K3Ta2AsSe11", "space_group": "Cc", "property": "relaxed structure and ground state", "method": {"name": "BLYP", "program": "dft", "in_general": "The crystal is relaxed with density functional theory in a plane-wave PAW code, using BLYP, a GGA functional, with spin. DFT starts from a learned potential's guess (PET-MAD or PET-OMat) where that lies near the starting structure, and from the starting structure too where the guess goes far. A few collinear magnetic orders are tried wherever a moment survives, and the relaxation keeps the starting symmetry unless such an order lowers it. All this is at 0 K, for perfectly ordered crystals, without zero-point energy, spin–orbit coupling, a Hubbard U or long-range dispersion forces."}, "values": {"volume_Å3_per_atom": 33.74, "density_g_per_cm3": 4.12, "formation_energy_eV_per_atom": -0.759, "band_gap_eV": 1.25, "least_direct_gap_eV": 1.28, "magnetic_order": "none"}, "structure": {"cell": {"a": 15.817, "b": 14.028, "c": 10.466, "beta": 98.94}, "sites": [["K", "4a", 0, 0.0713, 0], ["K", "4a", 0.1268, 0.404, 0.7595], ["K", "4a", 0.244, 0.0661, 0.6399], ["Ta", "4a", 0.204, 0.228, 0.273], ["Ta", "4a", 0.3955, 0.2923, 0.0997], ["As", "4a", 0.4655, 0.1439, 0.8394], ["Se", "4a", 0.0391, 0.1645, 0.6851], ["Se", "4a", 0.1035, 0.2925, 0.069], ["Se", "4a", 0.1223, 0.3539, 0.4097], ["Se", "4a", 0.1383, 0.083, 0.3276], ["Se", "4a", 0.2236, 0.1944, 0.0277], ["Se", "4a", 0.3115, 0.4496, 0.0223], ["Se", "4a", 0.3101, 0.4011, 0.2428], ["Se", "4a", 0.321, 0.2588, 0.4813], ["Se", "4a", 0.3703, 0.1708, 0.3071], ["Se", "4a", 0.4061, 0.3023, 0.8489], ["Se", "4a", 0.4176, 0.1023, 0.0484]], "relaxed_in": "BLYP", "starting_structure": "a measured one from the Crystallography Open Database", "before_relaxation": {"space_group": "Cc", "cell": {"a": 14.924, "b": 12.938, "c": 9.943, "beta": 100.32}, "sites": [["K", "4a", 0, 0.0675, 0], ["K", "4a", 0.1196, 0.4193, 0.7515], ["K", "4a", 0.2468, 0.0768, 0.6657], ["Ta", "4a", 0.2014, 0.2274, 0.272], ["Ta", "4a", 0.3861, 0.2904, 0.0871], ["As", "4a", 0.4651, 0.1494, 0.818], ["Se", "4a", 0.0383, 0.1704, 0.6733], ["Se", "4a", 0.0902, 0.3098, 0.0718], ["Se", "4a", 0.1208, 0.3481, 0.4265], ["Se", "4a", 0.1297, 0.0765, 0.3289], ["Se", "4a", 0.2062, 0.2015, 0.0126], ["Se", "4a", 0.3006, 0.4625, 0.0241], ["Se", "4a", 0.3089, 0.4046, 0.2488], ["Se", "4a", 0.3337, 0.2471, 0.4821], ["Se", "4a", 0.3703, 0.1554, 0.2944], ["Se", "4a", 0.3952, 0.3136, 0.828], ["Se", "4a", 0.4006, 0.0925, 0.0125]]}}, "measured": ["Measured at an unlisted temperature: a = 14.924 Å, b = 12.938 Å, c = 9.943 Å and β = 100.32° (Do and Kanatzidis, Journal of Alloys and Compounds 381, 41, 2004; COD 1536479). The relaxed volume is 21.4% larger. In the measured cell, the relaxed fractional coordinates put the farthest atom 0.35 Å from its measured place. One K atom's nearest As in the measured crystal lies at 3.47 Å, and in the relaxed one those two lie 3.94 Å apart. One Se atom's nearest Se in the measured crystal lies at 2.36 Å, and in the relaxed one those two lie 2.43 Å apart. Either the calculation or the measurement may be at fault, since published coordinates are often much less sure than the cell."], "notes_on_the_results": {"notes": ["Relaxed K₃Ta₂AsSe₁₁: space group Cc, 34 atoms in the primitive cell, 33.74 Å³ per atom, 4.12 g/cm³", "Neighbours: K1 has 9 Se at 3.47 to 3.91 Å [1 more Se at 4.27 Å]. K2 has 9 Se at 3.67 to 4.29 Å [3 more Se at 4.60 to 4.69 Å]. K3 has 7 Se at 3.44 to 4.13 Å and 1 As at 3.94 Å [3 more Se at 4.50 to 4.54 Å]. Ta1 and Ta2 have 7 Se at 2.39 to 3.04 Å [distorted TaSe₇ pentagonal bipyramid]. As has 3 Se (1 at 2.42, 1 at 2.48 and 1 at 2.49 Å) and 1 K at 3.94 Å. Se1 and Se4 have 1 Ta at 2.39 Å and 4 K at 3.44 to 3.83 Å. Se2, Se6 and Se8 have 1 Se at 2.41 to 2.44 Å, 1 Ta at 2.62 to 2.67 Å (Se–Se–Ta 63 to 64°) and 2 K at 3.47 to 3.74 Å. Se3 and Se11 have 1 As at 2.48 to 2.49 Å, 1 Ta at 2.72 to 2.75 Å (As–Se–Ta 91 to 113°) and 2 K at 3.68 to 3.85 Å. Se5 has 1 Se at 2.44 Å, 2 Ta at 2.68 and 3.04 Å and 3 K (1 at 3.84, 1 at 3.91 and 1 at 4.19 Å). Se7 has 1 Se at 2.41 Å, 2 Ta at 2.65 and 3.00 Å and 2 K at 3.73 and 4.01 Å. Se9 has 1 Se at 2.43 Å, 2 Ta at 2.72 and 2.84 Å and 2 K at 4.13 and 4.29 Å. Se10 has 1 As at 2.42 Å and 1 Ta at 2.66 Å (As–Se–Ta 94°). The shortest Ta–Ta distance is 3.87 Å.", "Formation energy: −0.759 eV per atom, from bcc K (space group Im-3m), bcc Ta (space group Im-3m), grey As (space group R-3m) and trigonal Se (space group P3_121).", "Magnetism: no moments survive from a start with parallel spins.", "Band gap (BLYP): 1.25 eV, indirect, from the zone-boundary point k = (1, 0, 0) to a point near k = (0.9, 0.01, −0.54). At their nearest, the two edges' k-points lie 0.28 Å⁻¹ apart. The least direct gap is 1.28 eV, at a point near k = (0.23, 0.54, −0.32). Here k is in the reciprocal axes of the conventional cell."]}, "run_times": {"this_calculation": ["The learned potential PET-MAD, first guess at the structure, which DFT may not use (34 atoms): 11 s on 4 vCPUs (Intel Xeon).", "BLYP single point, 2 runs (34 atoms): 15 s (12 k-points, spin-polarised) and 34 s (48 k-points) on 16 vCPUs.", "BLYP relaxation, 2 runs (34 atoms, 12 k-points): 41 s (13 steps) and 41 s (2 steps) on 16 vCPUs.", "BLYP single point with band energies, 4 runs (34 atoms, 12 k-points): from 50 s (bands at 30 k-points) to 90 s (bands at 36 k-points) on 16 vCPUs (Intel Xeon), summing to 4.6 min.", "Together these used 1.8 vCPU-hours."]}}